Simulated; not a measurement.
{"formula": "BaCaAg2As2", "space_group": "P-3m1", "property": "surface energy and band edges", "of": {"face": "(0 1 -1 2)", "termination": "Ag, with As at 0.33 Å beneath it as cut"}, "method": {"name": "r²SCAN+rVV10 on a slab, with HSE06 for the band edges that are marked so", "program": "dft", "known_error": "In our tests on ten faces, ionisation energies were on average 0.4 eV off in HSE06 and 0.8 in r²SCAN, and up to 1.1 and 1.7 too low (MgO), and seven faces' affinities 0.3 and 0.4 eV off on average, and up to 0.9 and 1.2; the surface energy is untested."}, "notes": ["The band edges are the crystal's own, and leave out the face's states in the gap.", "The cut breaks 7.8 Ba–As (3.43 Å), 3.9 Ag–As (2.62 Å) and 3.9 Ca–As (3.23 Å) bonds per nm², besides 7.8 Ca–Ag (3.14 Å) contacts, for the two new faces together.", "The slab is bare and stoichiometric. A learned potential (PET-OMat) chose its cut and starting positions, from which r²SCAN+rVV10 relaxed it, with its middle held. A reconstruction may have been missed."], "caution": "Some of these results are doubtful; see the notes after them.", "values": {"surface_energy_J_per_m2": 0.87, "ionisation_energy_eV": 2.9, "electron_affinity_eV": 2.59, "ionisation_energy_hse06_eV": 2.93, "electron_affinity_hse06_eV": 2.35, "gap_at_face_eV": 0.04, "empty_surface_states_below_conduction_bottom_eV": 0.27, "tensile_surface_stress_averaged_over_directions_N_per_m": 0.1, "outer_atoms_move_out_from_slab_middle_A": {"Ag": -0.15}}, "structure": {"cell": {"a": 4.533, "c": 8.227}, "sites": [["Ba", "1a", 0, 0, 0], ["Ca", "1b", 0, 0, 0.5], ["Ag", "2d", "1/3", "2/3", 0.2897], ["As", "2d", "1/3", "2/3", 0.7307]], "relaxed_in": "r²SCAN+rVV10", "starting_structure": "a calculated one from the Alexandria database", "slab": {"atoms": 42, "thickness_A": 19.9, "surface_cell": {"a": 4.53, "b": 11.37, "gamma": 90.0}}}, "ground_state": {"method": "r²SCAN+rVV10", "program": "dft", "energy_above_hull_meV_per_atom": 18, "magnetic_order": "none"}, "notes_on_the_results": {"notes": ["Those differ slightly, which adds to the error of any difference between the runs, and can by itself fail a check.", "The remaining notes are on the crystal's structure and ground state.", "In r²SCAN+rVV10, a gap as narrow as this crystal's is often half the real one, or less."]}, "run_times": {"this_property": ["The learned potential PET-OMat, first guess at the structure, which DFT may not use (6 atoms): 7 s on 4 vCPUs (AMD EPYC).", "The learned potential PET-OMat, screening and relaxations of candidate slabs, 3 runs (at most 128 atoms): from 32 s (1 face) to 4.4 min (12 faces) on 16 vCPUs, summing to 6.5 min.", "r²SCAN+rVV10 relaxation in a fixed cell, 7 runs (cell with vacuum): from 25 s (24 atoms, 40 k-points, 4 steps) to 2.7 min (72 atoms, 9 k-points, 5 steps) on 16 vCPUs, summing to 8.8 min.", "r²SCAN+rVV10 single point, 8 runs: from 14 s (12 atoms, 120 k-points) to 2.1 min (72 atoms, 12 k-points, cell with vacuum) on 16 vCPUs (Intel Xeon), summing to 6.5 min.", "r²SCAN+rVV10 single point (6 atoms, 252 k-points): 46 s on 4 vCPUs (Intel Xeon).", "r²SCAN+rVV10 single point with band energies, 2 runs (cell with vacuum): 3.9 min (42 atoms, 21 k-points, bands at 18 k-points) and 5.6 min (72 atoms, 12 k-points, bands at 14 k-points) on 16 vCPUs (Intel Xeon).", "r²SCAN+rVV10 single point with band energies, 2 runs (6 atoms, bands at 1 k-point): 7 s (144 k-points) and 7 s (196 k-points) on 4 vCPUs (Intel Xeon).", "HSE06 single point with band energies (6 atoms, 144 k-points, bands at 2 k-points): 29 s on 16 vCPUs (AMD EPYC).", "HSE06 single point, 2 runs (cell with vacuum): 2.7 min (30 atoms, 8 k-points) and 3.4 min (48 atoms, 4 k-points) on 16 vCPUs (Intel Xeon).", "r²SCAN+rVV10 single point, 3 runs (cell with vacuum): from 45 s (24 atoms, 15 k-points) to 3.3 min (36 atoms, 84 k-points) on 16 vCPUs (Intel Xeon), summing to 6.3 min.", "HSE06 single point (24 atoms, 15 k-points, cell with vacuum): 12 min on 16 vCPUs (Intel Xeon).", "Together these used 15 vCPU-hours.", "These runs were for 3 cuts of its faces together."]}}